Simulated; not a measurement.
{"material": "amorphous SiO₂/largely crystalline HfO₂ with an oxide layer of 50% Nd and 50% U, at 3.6×10¹⁴ cations/cm²", "family": "thinner and thicker dipole layers between amorphous silica and largely crystalline hafnia", "design": {"dopant": "U", "codopant": "Nd", "share": 50, "cations": 4}, "added_cations_1e14_per_cm2": {"Nd": 1.81, "U": 1.81}, "method": "Learned potentials made this structure. NEP89 quenched the two films, and PET-MAD relaxed them, and then, with every mass set to 25 u, melted the middle of the stack at 5000 K, held it at 3200 K for 4.5 ps, cooled it to 1400 K in 9 ps and then to 100 K, and relaxed it. r²SCAN in our DFT code at 500 eV (PAW, Γ point, dipole correction) then relaxed it for up to 12 steps, towards 0.12 eV/Å. Atoms tagged 0 stayed where the potentials put them, and those tagged 2 moved as one body. The undoped stacks' and crystalline oxides' values were calculated beforehand in our DFT code, with the same PAW files. A threshold shift is the vacuum step of a blank, which is the same stack with a layer of HfO₂, less this stack's. The learned potential is poor for open 4f shells, so it melted La in place of Nd, and only the DFT relaxation tells the two apart. There Nd is trivalent, with its 4f electrons held in the core, so their levels are left out of the gap. The blank's layer has as many cations as this one. What HSE06 adds to the blank is taken from a blank with eight. No cell was tested for whether bonds still join the silica to the hafnia.", "check_against_measurements": "At this dose the method failed its check. With La, Al and Y, mean shifts from the blank were 0.165 V off, where predicting no shift gives 0.166, though the three came out in the measured order. From the stack with no layer, which wasn't the check's zero, they were 0.05 V off. The measured values were interpolated or scaled from other doses, and the other elements and quantities are unchecked at this one. No measured shift was compared for Nd. No measured shift was compared for U.", "limits": "There is no silicon channel, gate metal or fixed charge, and the layer was put at the interface by hand. The potentials have no explicit long-range electrostatics. PET-MAD's energies favour large dipoles more than r²SCAN's do, so it probably exaggerates differences between layers. The slab's free faces can set its gap. The melt's height is fixed by an assumed volume for each oxide, which the added thickness mostly repeats.", "note": "This is one small glass. Its step scatters from glass to glass by 0.6 to 1.2 V, depending on the layer, so only the mean of many is a prediction. A state's shares are as our DFT code divides it among the atoms, and another division would give other shares.", "caution": "Some of these results are doubtful; see the notes after them.", "zero_of_the_shifts": "The blank only adds HfO₂ to HfO₂, which should shift nothing, yet its vacuum step lies 0.21 ± 0.05 V from that of the stack with no layer, for an unknown cause. So the zero of these shifts is unsure by about that much, and those from the blank were mostly more negative than the measured ones.", "threshold_shift_of_all_cells_V": {"mean": -0.228, "standard_error": 0.063, "cells": 125, "mean_from_the_stack_with_no_layer": -0.016}, "r2SCAN": {"vacuum_step_hafnia_less_silica_eV": -0.799, "slab_gap_eV": 1.515, "highest_filled_state_shares": {"O": 0.95, "Si": 0.0, "Hf": 0.05, "Nd": 0.0, "U": 0.0}, "lowest_empty_state_shares": {"O": 0.15, "Si": 0.0, "Hf": 0.0, "Nd": 0.0, "U": 0.85}, "threshold_shift_V": -0.933, "largest_force_left_eV_per_angstrom": 0.071, "dopants": {"Nd": {"effective_coordination_number": 5.88, "oxygen_bond_angstrom": 2.428, "share_of_its_oxygens_on_Si": 0.54, "share_of_its_oxygens_on_Hf": 0.62}, "U": {"effective_coordination_number": 5.26, "oxygen_bond_angstrom": 2.066, "share_of_its_oxygens_on_Si": 0.18, "share_of_its_oxygens_on_Hf": 0.82}}, "Si_O_Si_bridges": 41, "oxygens_on_one_Si": 14, "O_O_bonds": 0}, "structure_from_the_learned_potentials": {"cell_angstrom": [10.5, 10.5, 28.0], "elements": "O O O O Si O O Si Si Si O O Si O O O O Si Si O O O O O Si Si O Si O O O O O Si Si Si O Si Si Si Si O O O O O O Si O O O O O O O O O O Si Si Si O O Si O O Si O O O Si O O O O O Hf O O Hf O O O O Hf O O O O O O O Hf O Hf O Hf O O Hf O O Hf Hf Hf Hf O Hf Hf O O Hf O O Hf O O O O O O Hf Hf O Hf O O O O O Hf Hf Hf O O Hf O Hf O O Hf O O O Nd O U O O O Nd O O O U O O", "tags": "1011010000011000100100010110010101111111100011011001010111101110100100012111122221221221111122111222111211122112121221212111211212122222122112221111111111111", "positions_angstrom": [[0.685, 6.174, 10.59], [8.428, 9.501, 7.324], [1.286, 2.746, 9.447], [1.329, 4.024, 11.875], [6.46, 1.243, 5.847], [8.776, 8.733, 12.009], [7.334, 5.438, 5.564], [0.918, 10.482, 6.361], [5.293, 10.36, 8.092], [8.407, 6.592, 6.022], [3.147, 2.494, 5.93], [1.008, 5.686, 15.571], [8.8, 9.166, 10.448], [2.041, 4.934, 5.9], [6.105, 4.55, 7.814], [6.341, 0.931, 7.44], [5.159, 10.214, 9.708], [0.314, 2.493, 8.174], [7.405, 8.448, 8.019], [1.536, 10.477, 9.906], [0.814, 1.424, 7.084], [8.409, 8.034, 5.192], [5.873, 8.886, 7.63], [5.514, 4.508, 10.414], [0.693, 5.272, 6.768], [4.896, 9.458, 11.13], [5.965, 10.03, 12.251], [3.574, 0.929, 5.975], [9.287, 2.164, 8.567], [5.056, 2.525, 9.295], [3.861, 0.274, 7.451], [5.149, 7.863, 11.328], [2.281, 0.068, 5.463], [1.078, 9.139, 9.133], [0.733, 5.512, 12.051], [8.533, 5.626, 13.747], [10.148, 0.421, 15.043], [1.875, 6.411, 9.465], [8.824, 1.827, 10.111], [1.672, 6.834, 14.625], [2.008, 0.069, 11.466], [7.872, 6.982, 7.515], [10.147, 10.115, 5.413], [5.003, 0.852, 5.177], [8.594, 0.262, 10.316], [3.203, 5.679, 10.006], [0.218, 3.897, 7.433], [5.91, 2.856, 10.639], [2.076, 1.658, 11.73], [9.927, 5.966, 5.997], [1.153, 6.205, 7.996], [5.303, 2.245, 11.971], [7.592, 0.254, 5.187], [0.857, 9.954, 12.402], [3.555, 4.084, 7.941], [7.48, 2.624, 10.489], [1.841, 6.222, 13.043], [3.413, 9.83, 11.654], [1.04, 2.679, 11.048], [6.264, 4.364, 6.182], [5.08, 2.216, 13.588], [10.148, 8.688, 9.723], [2.182, 8.015, 9.462], [4.898, 4.13, 8.854], [9.962, 2.296, 11.18], [6.743, 2.852, 5.732], [3.355, 4.049, 6.315], [0.591, 8.028, 14.53], [0.94, 9.397, 7.565], [4.732, 4.597, 5.627], [8.635, 9.6, 5.714], [7.569, 8.491, 9.634], [4.582, 9.617, 21.007], [5.887, 9.326, 15.297], [5.76, 5.551, 16.158], [3.576, 6.173, 17.323], [6.599, 4.072, 15.082], [7.351, 0.871, 22.767], [2.053, 9.616, 20.801], [0.811, 2.618, 22.39], [7.351, 7.874, 22.779], [3.393, 7.853, 19.305], [7.35, 4.366, 22.773], [4.908, 4.372, 22.816], [7.25, 0.45, 15.81], [4.907, 7.866, 22.818], [4.586, 2.62, 21.002], [7.105, 5.052, 13.244], [6.262, 7.743, 17.843], [8.806, 5.948, 17.245], [3.26, 4.351, 19.215], [8.041, 9.972, 14.123], [6.056, 2.618, 22.396], [9.829, 9.617, 21.01], [1.903, 2.782, 18.611], [8.433, 7.889, 19.24], [7.35, 2.723, 18.593], [4.909, 0.87, 22.818], [7.302, 6.126, 20.818], [6.054, 9.617, 22.399], [6.137, 0.314, 17.486], [0.565, 2.789, 16.775], [10.018, 9.368, 13.671], [0.806, 6.118, 22.392], [2.359, 9.45, 18.607], [4.591, 4.417, 17.582], [8.168, 0.878, 19.199], [3.468, 7.868, 21.287], [6.05, 6.119, 22.399], [8.584, 4.149, 19.079], [1.632, 0.003, 16.901], [8.715, 7.87, 21.301], [8.532, 9.8, 16.977], [7.3, 9.619, 20.814], [7.442, 6.198, 18.6], [4.585, 6.12, 20.999], [10.163, 4.372, 22.82], [3.273, 2.918, 17.135], [2.104, 7.871, 22.765], [0.388, 1.256, 18.804], [9.831, 6.122, 21.006], [10.211, 4.714, 16.677], [7.343, 9.508, 18.618], [3.769, 9.073, 17.126], [3.471, 4.369, 21.284], [3.096, 0.919, 19.067], [0.866, 4.714, 18.369], [2.058, 2.62, 20.801], [3.157, 7.287, 14.967], [2.104, 4.365, 22.758], [4.756, 7.573, 16.235], [3.473, 0.868, 21.284], [8.719, 4.37, 21.299], [10.164, 0.87, 22.819], [9.833, 2.622, 21.006], [0.809, 9.616, 22.391], [1.051, 7.952, 18.275], [8.721, 0.869, 21.296], [2.104, 0.866, 22.755], [6.053, 3.044, 16.858], [2.086, 6.34, 18.704], [2.055, 6.124, 20.805], [10.162, 7.866, 22.823], [7.306, 2.624, 20.812], [4.362, 5.866, 12.141], [9.784, 5.532, 12.731], [6.746, 8.526, 13.439], [4.869, 3.806, 13.994], [8.384, 2.003, 16.792], [5.495, 7.157, 13.96], [3.921, 0.784, 16.373], [6.085, 4.557, 18.881], [8.734, 4.568, 15.019], [8.32, 7.208, 14.143], [10.262, 0.837, 16.996], [4.0, 1.214, 14.141], [6.526, 1.959, 14.432]]}, "structure_after_r2SCAN": {"cell_angstrom": [10.5, 10.5, 28.0], "elements": "O O O O Si O O Si Si Si O O Si O O O O Si Si O O O O O Si Si O Si O O O O O Si Si Si O Si Si Si Si O O O O O O Si O O O O O O O O O O Si Si Si O O Si O O Si O O O Si O O O O O Hf O O Hf O O O O Hf O O O O O O O Hf O Hf O Hf O O Hf O O Hf Hf Hf Hf O Hf Hf O O Hf O O Hf O O O O O O Hf Hf O Hf O O O O O Hf Hf Hf O O Hf O Hf O O Hf O O O Nd O U O O O Nd O O O U O O", "tags": "1011010000011000100100010110010101111111100011011001010111101110100100012111122221221221111122111222111211122112121221212111211212122222122112221111111111111", "positions_angstrom": [[0.556, 6.215, 10.542], [8.428, 9.501, 7.324], [1.248, 2.783, 9.463], [1.117, 4.054, 11.882], [6.46, 1.243, 5.847], [8.714, 8.824, 11.968], [7.334, 5.438, 5.564], [0.918, 10.482, 6.361], [5.293, 10.36, 8.092], [8.407, 6.592, 6.022], [3.147, 2.494, 5.93], [0.821, 5.83, 15.562], [8.733, 9.231, 10.41], [2.041, 4.934, 5.9], [6.105, 4.55, 7.814], [6.341, 0.931, 7.44], [5.124, 10.234, 9.694], [0.314, 2.493, 8.174], [7.405, 8.448, 8.019], [1.56, 10.542, 9.871], [0.814, 1.424, 7.084], [8.409, 8.034, 5.192], [5.873, 8.886, 7.63], [5.44, 4.554, 10.409], [0.693, 5.272, 6.768], [4.845, 9.547, 11.128], [5.906, 10.195, 12.204], [3.574, 0.929, 5.975], [9.287, 2.164, 8.567], [5.108, 2.538, 9.264], [3.861, 0.274, 7.451], [5.173, 7.972, 11.406], [2.281, 0.068, 5.463], [1.062, 9.197, 9.139], [0.596, 5.568, 12.008], [8.393, 5.807, 13.661], [10.001, 0.651, 14.866], [1.798, 6.445, 9.488], [8.768, 1.843, 10.09], [1.496, 6.916, 14.558], [1.979, 0.141, 11.444], [7.872, 6.982, 7.515], [10.147, 10.115, 5.413], [5.003, 0.852, 5.177], [8.396, 0.299, 10.235], [3.094, 5.73, 10.118], [0.218, 3.897, 7.433], [5.905, 2.916, 10.624], [2.056, 1.727, 11.73], [9.927, 5.966, 5.997], [1.153, 6.205, 7.996], [5.192, 2.296, 11.887], [7.592, 0.254, 5.187], [0.8, 10.031, 12.341], [3.555, 4.084, 7.941], [7.484, 2.729, 10.514], [1.709, 6.254, 13.004], [3.362, 9.865, 11.664], [0.964, 2.695, 11.055], [6.264, 4.364, 6.182], [4.935, 2.4, 13.483], [10.114, 8.816, 9.72], [2.124, 8.044, 9.488], [4.898, 4.13, 8.854], [9.927, 2.181, 11.177], [6.743, 2.852, 5.732], [3.355, 4.049, 6.315], [0.437, 8.13, 14.43], [0.94, 9.397, 7.565], [4.732, 4.597, 5.627], [8.635, 9.6, 5.714], [7.547, 8.46, 9.627], [4.496, 9.865, 20.744], [5.748, 9.557, 15.093], [5.731, 5.733, 16.068], [3.488, 6.382, 17.136], [6.485, 4.254, 14.945], [7.265, 1.119, 22.504], [1.967, 9.863, 20.538], [0.725, 2.865, 22.126], [7.264, 8.121, 22.516], [3.253, 8.115, 19.042], [7.264, 4.614, 22.51], [4.821, 4.619, 22.553], [7.156, 0.676, 15.594], [4.821, 8.113, 22.555], [4.5, 2.867, 20.739], [6.957, 5.293, 13.111], [6.09, 8.021, 17.644], [8.651, 6.349, 17.007], [3.149, 4.579, 18.978], [7.931, 10.113, 13.978], [5.97, 2.866, 22.133], [9.743, 9.865, 20.747], [1.778, 3.011, 18.4], [8.289, 8.119, 18.984], [7.218, 2.906, 18.331], [4.822, 1.118, 22.555], [7.216, 6.374, 20.555], [5.968, 9.865, 22.136], [6.042, 0.554, 17.27], [0.368, 2.978, 16.733], [9.924, 9.511, 13.589], [0.719, 6.366, 22.129], [2.194, 9.708, 18.378], [4.468, 4.612, 17.401], [8.132, 1.106, 18.927], [3.381, 8.116, 21.024], [5.964, 6.366, 22.136], [8.561, 4.297, 18.58], [1.529, 0.259, 16.606], [8.628, 8.117, 21.037], [8.418, 10.01, 16.757], [7.214, 9.867, 20.551], [7.242, 6.471, 18.315], [4.498, 6.368, 20.736], [10.077, 4.619, 22.557], [3.094, 3.171, 16.9], [2.018, 8.119, 22.502], [0.396, 1.261, 18.637], [9.744, 6.369, 20.743], [9.94, 4.926, 16.715], [7.225, 9.735, 18.403], [3.613, 9.332, 16.889], [3.384, 4.617, 21.021], [3.058, 1.164, 18.796], [0.737, 4.95, 18.27], [1.971, 2.868, 20.538], [2.981, 7.42, 14.832], [2.018, 4.613, 22.495], [4.574, 7.802, 16.067], [3.386, 1.116, 21.021], [8.632, 4.618, 21.036], [10.078, 1.117, 22.556], [9.747, 2.869, 20.743], [0.723, 9.863, 22.128], [0.911, 8.205, 18.034], [8.635, 1.117, 21.033], [2.018, 1.114, 22.492], [5.841, 3.176, 16.659], [1.956, 6.599, 18.457], [1.968, 6.372, 20.542], [10.075, 8.114, 22.56], [7.22, 2.872, 20.549], [4.293, 5.93, 12.136], [9.637, 5.676, 12.658], [6.621, 8.648, 13.375], [4.747, 4.028, 13.778], [8.246, 2.218, 16.522], [5.357, 7.309, 13.979], [3.867, 1.051, 16.319], [5.999, 4.731, 18.685], [8.546, 4.742, 14.926], [8.202, 7.381, 14.097], [10.153, 1.017, 16.827], [3.857, 1.448, 14.097], [6.407, 2.181, 14.263]]}, "notes_on_the_results": {"known_limit": "Where our DFT code holds a lanthanide's 4f shell in the core, it uses pslibrary's PAW files with an added f projector. That projector was set by agreement with VASP, so a repeat in VASP isn't wholly independent. "}, "run_times": ["melt and quench of 2 cells with the learned potential PET-MAD, 64 runs (157 atoms): 1,991 to 5,179 s each on 4 vCPUs (AMD EPYC, Intel Xeon).", "r²SCAN relaxation in our DFT code, 126 runs (157 atoms): 367 to 2,082 s each on 16 vCPUs (AMD EPYC, Intel Xeon).", "HSE06 single point in our DFT code, 4 runs (157 atoms): 545 to 947 s each on 16 vCPUs (AMD EPYC)."]}